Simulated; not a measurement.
{"series": "Permittivity and gap: rutile TiO₂ with 1 Sn for Ti in 8 formula units, as a (hkl) film clamped to the lattice of MoO₂", "what_changes": "the film's plane", "about": "These values are gathered from the members' own records, and the series may have further members that aren't given here. A pair of members is compared in the methods that have both. The methods disagree on it if two put it in opposite orders, each by more than any stated margin, and it's otherwise too close to tell if one is within that margin. Signs are counted likewise. A percentage is null where the mean size is within the margin. Agreement between methods doesn't show that they're right.", "quantities": [{"quantity": "1000 over the static permittivity normal to the film", "methods_and_checks": ["DFT in VASP at 0 K, in small ordered cells, from structures that the learned potential PET-MAD proposed. Each functional has its own relaxations. A ferroelectric cell's permittivity is that of one frozen domain. So a dopant or strain that makes it more polar can lower it here, and yet raise it at room temperature, by bringing the Curie point nearer. No such permittivity has a check against measurements. Of the checks against measurements that bear on such cells, r²SCAN+rVV10 passed 1 and missed 4, as the members' records say. It missed the check of changes with doping and alloying. A doped cell is one arrangement in one shape of cell, either of which can decide the sign of a change. Undoped rutile TiO₂ is much too soft here. Its permittivity in r²SCAN+rVV10 is about 270 along a and 440 along c, against a measured 90 and 167 at room temperature, and 115 and 251 at 4 K (Samara and Peercy). So it probably turns polar too readily with strain or dopants. In PBEsol even the stress-free crystal distorts, by its vibration at (½, ½, ¼), which the real one doesn't."], "members": [{"member": "(101)", "note": "By formal charges, its ions' shifts give a polarisation in µC/cm² of 6.2 in r²SCAN+rVV10, 6.6 in PBEsol and 4.5 in the LDA. Its own record lists a doubt.", "r²SCAN+rVV10": 8.3, "PBEsol": 7.9, "LDA": 8.2}, {"member": "(110)", "note": "By formal charges, its ions' shifts give a polarisation in µC/cm² of 6.9 in r²SCAN+rVV10, 7 in PBEsol and 6.4 in the LDA. Its own record lists a doubt.", "r²SCAN+rVV10": 13.6, "PBEsol": 10.2, "LDA": 14.4}], "agreement": {"margin": 0.4, "all methods": {"on_each_member's_sign": {"agree": 2, "disagree": 0}, "on_each_pair's_order": {"agree": 1, "disagree": 0}}, "PBEsol against r²SCAN+rVV10": {"on_each_member's_sign": {"agree": 2, "disagree": 0}, "on_each_pair's_order": {"agree": 1, "disagree": 0}, "mean_difference": -1.9, "mean_absolute_difference_as_percent_of_the_mean_size": 17.4, "mean_absolute_difference_in_changes_between_members_as_percent_of_their_mean_size": 56.6}, "LDA against r²SCAN+rVV10": {"on_each_member's_sign": {"agree": 2, "disagree": 0}, "on_each_pair's_order": {"agree": 1, "disagree": 0}, "mean_difference": 0.35, "mean_absolute_difference_as_percent_of_the_mean_size": 4.1, "mean_absolute_difference_in_changes_between_members_as_percent_of_their_mean_size": 17.0}}}, {"quantity": "1000 over the mean static permittivity", "methods_and_checks": ["DFT in VASP at 0 K, in small ordered cells, from structures that the learned potential PET-MAD proposed. Each functional has its own relaxations. A ferroelectric cell's permittivity is that of one frozen domain. So a dopant or strain that makes it more polar can lower it here, and yet raise it at room temperature, by bringing the Curie point nearer. No such permittivity has a check against measurements. Of the checks against measurements that bear on such cells, r²SCAN+rVV10 passed 1 and missed 4, as the members' records say. It missed the check of changes with doping and alloying. A doped cell is one arrangement in one shape of cell, either of which can decide the sign of a change. Undoped rutile TiO₂ is much too soft here. Its permittivity in r²SCAN+rVV10 is about 270 along a and 440 along c, against a measured 90 and 167 at room temperature, and 115 and 251 at 4 K (Samara and Peercy). So it probably turns polar too readily with strain or dopants. In PBEsol even the stress-free crystal distorts, by its vibration at (½, ½, ¼), which the real one doesn't."], "members": [{"member": "(101)", "note": "By formal charges, its ions' shifts give a polarisation in µC/cm² of 6.2 in r²SCAN+rVV10, 6.6 in PBEsol and 4.5 in the LDA. Its own record lists a doubt.", "r²SCAN+rVV10": 9.7, "PBEsol": 10.2, "LDA": 8.2}, {"member": "(110)", "note": "By formal charges, its ions' shifts give a polarisation in µC/cm² of 6.9 in r²SCAN+rVV10, 7 in PBEsol and 6.4 in the LDA. Its own record lists a doubt.", "r²SCAN+rVV10": 17.8, "PBEsol": 14.9, "LDA": 17.6}], "agreement": {"margin": 0.4, "all methods": {"on_each_member's_sign": {"agree": 2, "disagree": 0}, "on_each_pair's_order": {"agree": 1, "disagree": 0}}, "PBEsol against r²SCAN+rVV10": {"on_each_member's_sign": {"agree": 2, "disagree": 0}, "on_each_pair's_order": {"agree": 1, "disagree": 0}, "mean_difference": -1.2, "mean_absolute_difference_as_percent_of_the_mean_size": 12.4, "mean_absolute_difference_in_changes_between_members_as_percent_of_their_mean_size": 42.0}, "LDA against r²SCAN+rVV10": {"on_each_member's_sign": {"agree": 2, "disagree": 0}, "on_each_pair's_order": {"agree": 1, "disagree": 0}, "mean_difference": -0.85, "mean_absolute_difference_as_percent_of_the_mean_size": 6.2, "mean_absolute_difference_in_changes_between_members_as_percent_of_their_mean_size": 16.0}}}, {"quantity": "the permittivity between fields of ±1 MV/cm normal to the film", "methods_and_checks": ["DFT in VASP at 0 K, in small ordered cells, from structures that the learned potential PET-MAD proposed. Each functional has its own relaxations. Of the checks against measurements that bear on such cells, r²SCAN+rVV10 passed none and missed 1, as the members' records say. A doped cell is one arrangement in one shape of cell, either of which can decide the sign of a change."], "members": [{"member": "(101)", "note": "Its own record lists a doubt.", "r²SCAN+rVV10": 120.0, "PBEsol": 125.0, "LDA": 132.0}, {"member": "(110)", "note": "Its own record lists a doubt.", "r²SCAN+rVV10": 71.6, "PBEsol": 89.8, "LDA": 67.9}], "agreement": {"margin": 3.6, "all methods": {"on_each_member's_sign": {"agree": 2, "disagree": 0}, "on_each_pair's_order": {"agree": 1, "disagree": 0}}, "PBEsol against r²SCAN+rVV10": {"on_each_member's_sign": {"agree": 2, "disagree": 0}, "on_each_pair's_order": {"agree": 1, "disagree": 0}, "mean_difference": 11.6, "mean_absolute_difference_as_percent_of_the_mean_size": 12.1, "mean_absolute_difference_in_changes_between_members_as_percent_of_their_mean_size": 27.3}, "LDA against r²SCAN+rVV10": {"on_each_member's_sign": {"agree": 2, "disagree": 0}, "on_each_pair's_order": {"agree": 1, "disagree": 0}, "mean_difference": 4.15, "mean_absolute_difference_as_percent_of_the_mean_size": 8.2, "mean_absolute_difference_in_changes_between_members_as_percent_of_their_mean_size": 32.4}}}, {"quantity": "the gap, in eV", "methods_and_checks": ["DFT in VASP at 0 K, in small ordered cells, from structures that the learned potential PET-MAD proposed. Each functional has its own relaxations, but for the hybrids and any G₀W₀, which are on the r²SCAN+rVV10 structures. Of the checks against measurements that bear on such cells, HSE06 passed 1 and missed none, as the members' records say. A doped cell is one arrangement in one shape of cell, either of which can decide the sign of a change."], "members": [{"member": "(101)", "note": "Its own record lists a doubt.", "r²SCAN+rVV10": 2.49, "PBEsol": 2.13, "LDA": 2.06, "HSE06": 3.73, "dielectric-dependent hybrid": 3.51}, {"member": "(110)", "note": "Its own record lists a doubt.", "r²SCAN+rVV10": 2.5, "PBEsol": 2.1, "LDA": 2.05, "HSE06": 3.72, "dielectric-dependent hybrid": 3.55}], "agreement": {"margin": 0.02, "all methods": {"on_each_member's_sign": {"agree": 2, "disagree": 0}, "on_each_pair's_order": {"agree": 0, "disagree": 1}}, "PBEsol against r²SCAN+rVV10": {"on_each_member's_sign": {"agree": 2, "disagree": 0}, "on_each_pair's_order": {"agree": 0, "disagree": 0, "too_close_to_tell": 1}, "mean_difference": -0.38, "mean_absolute_difference_as_percent_of_the_mean_size": 15.2, "mean_absolute_difference_in_changes_between_members_as_percent_of_their_mean_size": null}, "LDA against r²SCAN+rVV10": {"on_each_member's_sign": {"agree": 2, "disagree": 0}, "on_each_pair's_order": {"agree": 0, "disagree": 0, "too_close_to_tell": 1}, "mean_difference": -0.44, "mean_absolute_difference_as_percent_of_the_mean_size": 17.6, "mean_absolute_difference_in_changes_between_members_as_percent_of_their_mean_size": null}, "HSE06 against r²SCAN+rVV10": {"on_each_member's_sign": {"agree": 2, "disagree": 0}, "on_each_pair's_order": {"agree": 0, "disagree": 0, "too_close_to_tell": 1}, "mean_difference": 1.23, "mean_absolute_difference_as_percent_of_the_mean_size": 49.3, "mean_absolute_difference_in_changes_between_members_as_percent_of_their_mean_size": null}, "dielectric-dependent hybrid against r²SCAN+rVV10": {"on_each_member's_sign": {"agree": 2, "disagree": 0}, "on_each_pair's_order": {"agree": 0, "disagree": 0, "too_close_to_tell": 1}, "mean_difference": 1.03, "mean_absolute_difference_as_percent_of_the_mean_size": 41.5, "mean_absolute_difference_in_changes_between_members_as_percent_of_their_mean_size": null}}}]}